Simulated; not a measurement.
{"series": "Ions by the loss of X from FeX, in the gas", "what_changes": "the ligand X", "about": "These values are gathered from the members' own records, and the series may have further members that aren't given here. A pair of members is compared in the methods that have both. The methods disagree on it if two put it in opposite orders, each by more than any stated margin, and it's otherwise too close to tell if one is within that margin. Signs are counted likewise. A percentage is null where the mean size is within the margin. Agreement between methods doesn't show that they're right.", "quantities": [{"quantity": "the threshold at 0 K of dissociative attachment, with the electron on what is lost, in eV", "methods_and_checks": ["A threshold is the least energy that an electron has to bring for the parts at rest, with no barrier or resonance calculated, and a negative one means that the step gives out energy. Single points in PySCF, in a triple-zeta basis with diffuse functions (quadruple zeta for CCSD(T)), on ωB97X-D3(BJ) structures, with a shared spin–orbit shift and, unless the value is vertical, zero-point energy. A member may never have been made. Each ion has the lowest form that any start reached. Other isomers weren't searched for, and may lie lower. Thresholds of attachment aren't checked against measurements."], "members": [{"member": "e⁻ + FeCp → Fe + Cp⁻ (X = Cp)", "note": "The quartet of FeCp lies too close to its sextet to be sure of its spin.", "ωB97M-V": 0.56, "PBE0-D3(BJ)": 0.95, "r²SCAN-D4": 1.21, "B2GP-PLYP-D3(BJ)": 0.62, "CCSD(T)": 0.91}, {"member": "e⁻ + Fe(allyl) → Fe + allyl⁻ (X = allyl, allyl)", "note": "The methods disagree on the spin of Fe(allyl): the quartet is lower in ωB97M-V, by up to 0.06 eV. The relaxed Fe(allyl) is taken as the sextet in every method.", "ωB97M-V": 0.6, "PBE0-D3(BJ)": 1.04, "r²SCAN-D4": 1.36, "B2GP-PLYP-D3(BJ)": 0.65, "CCSD(T)": 0.85}, {"member": "e⁻ + FeH → Fe + H⁻ (X = H)", "note": "In the reference determinant of CCSD(T), FeH is a mixture of spins (⟨S²⟩ is 4.38, against 3.75 for a pure quartet), which makes CCSD(T) and B2GP-PLYP-D3(BJ) less sure.", "ωB97M-V": 1.3, "PBE0-D3(BJ)": 1.43, "r²SCAN-D4": 1.63, "B2GP-PLYP-D3(BJ)": 1.01, "CCSD(T)": 1.05}, {"member": "e⁻ + FeMe → Fe + CH3⁻ (X = Me)", "note": "In the reference determinant of CCSD(T), FeMe is a mixture of spins (⟨S²⟩ is 4.38, against 3.75 for a pure quartet), which makes CCSD(T) and B2GP-PLYP-D3(BJ) less sure.", "ωB97M-V": 1.85, "PBE0-D3(BJ)": 2.0, "r²SCAN-D4": 2.24, "B2GP-PLYP-D3(BJ)": 1.5, "CCSD(T)": 1.64}, {"member": "e⁻ + FeF → Fe + F⁻ (X = F)", "note": "The quartet of FeF lies too close to its sextet to be sure of its spin.", "ωB97M-V": 1.16, "PBE0-D3(BJ)": 1.54, "r²SCAN-D4": 1.77, "B2GP-PLYP-D3(BJ)": 1.24, "CCSD(T)": 1.36}, {"member": "e⁻ + FeCl → Fe + Cl⁻ (X = Cl)", "note": "The methods disagree on the spin of FeCl: the quartet is lower in ωB97M-V, by up to 0.14 eV. The relaxed FeCl is taken as the sextet in every method.", "ωB97M-V": -0.25, "PBE0-D3(BJ)": 0.17, "r²SCAN-D4": 0.32, "B2GP-PLYP-D3(BJ)": -0.12, "CCSD(T)": -0.07}, {"member": "e⁻ + FeBr → Fe + Br⁻ (X = Br)", "note": "The methods disagree on the spin of FeBr: the quartet is lower in ωB97M-V, by up to 0.17 eV. The relaxed FeBr is taken as the sextet in every method.", "ωB97M-V": -0.58, "PBE0-D3(BJ)": -0.16, "r²SCAN-D4": -0.01, "B2GP-PLYP-D3(BJ)": -0.43, "CCSD(T)": -0.43}, {"member": "e⁻ + FeI → Fe + I⁻ (X = I)", "note": "The methods disagree on the spin of FeI: the quartet is lower in ωB97M-V, by up to 0.26 eV. The relaxed FeI is taken as the sextet in every method.", "ωB97M-V": -0.99, "PBE0-D3(BJ)": -0.55, "r²SCAN-D4": -0.42, "B2GP-PLYP-D3(BJ)": -0.8, "CCSD(T)": -0.85}, {"member": "e⁻ + Fe(OH) → Fe + OH⁻ (X = OH, hydroxo)", "note": "The methods disagree on the spin of Fe(OH): the quartet is lower in ωB97M-V, by up to 0.06 eV. The relaxed Fe(OH) is taken as the sextet in every method.", "ωB97M-V": 1.52, "PBE0-D3(BJ)": 1.93, "r²SCAN-D4": 2.13, "B2GP-PLYP-D3(BJ)": 1.59, "CCSD(T)": 1.69}, {"member": "e⁻ + Fe(O2CH) → Fe + O2CH⁻ (X = O2CH, formato)", "note": "The quartet of Fe(O2CH) lies too close to its sextet to be sure of its spin.", "ωB97M-V": 0.1, "PBE0-D3(BJ)": 0.42, "r²SCAN-D4": 0.61, "B2GP-PLYP-D3(BJ)": 0.21, "CCSD(T)": 0.36}, {"member": "e⁻ + Fe(acac) → Fe + acac⁻ (X = acac, acetylacetonato)", "note": "The methods disagree on the spin of Fe(acac): the quartet is lower in ωB97M-V, by up to 0.03 eV. The relaxed Fe(acac) is taken as the sextet in every method.", "ωB97M-V": 0.51, "PBE0-D3(BJ)": 0.84, "r²SCAN-D4": 1.09, "B2GP-PLYP-D3(BJ)": 0.65, "CCSD(T)": 0.82}, {"member": "e⁻ + Fe(iPr-amd) → Fe + iPr-amd⁻ (X = iPr-amd, N,N'-diisopropylacetamidinato)", "note": "The quartet of Fe(iPr-amd) lies too close to its sextet to be sure of its spin.", "ωB97M-V": 0.74, "PBE0-D3(BJ)": 1.15, "r²SCAN-D4": 1.31, "B2GP-PLYP-D3(BJ)": 0.91}], "agreement": {"margin": 0.05, "all methods": {"on_each_member's_sign": {"agree": 10, "disagree": 1, "too_close_to_tell": 1}, "on_each_pair's_order": {"agree": 60, "disagree": 3, "too_close_to_tell": 3}}, "PBE0-D3(BJ) against ωB97M-V": {"on_each_member's_sign": {"agree": 11, "disagree": 1}, "on_each_pair's_order": {"agree": 63, "disagree": 1, "too_close_to_tell": 2}, "mean_difference": 0.353, "mean_absolute_difference_as_percent_of_the_mean_size": 41.7, "mean_absolute_difference_in_changes_between_members_as_percent_of_their_mean_size": 10.9}, "r²SCAN-D4 against ωB97M-V": {"on_each_member's_sign": {"agree": 10, "disagree": 1, "too_close_to_tell": 1}, "on_each_pair's_order": {"agree": 62, "disagree": 1, "too_close_to_tell": 3}, "mean_difference": 0.56, "mean_absolute_difference_as_percent_of_the_mean_size": 66.1, "mean_absolute_difference_in_changes_between_members_as_percent_of_their_mean_size": 11.9}, "B2GP-PLYP-D3(BJ) against ωB97M-V": {"on_each_member's_sign": {"agree": 12, "disagree": 0}, "on_each_pair's_order": {"agree": 61, "disagree": 2, "too_close_to_tell": 3}, "mean_difference": 0.0425, "mean_absolute_difference_as_percent_of_the_mean_size": 17.6, "mean_absolute_difference_in_changes_between_members_as_percent_of_their_mean_size": 17.0}, "CCSD(T) against ωB97M-V": {"on_each_member's_sign": {"agree": 11, "disagree": 0}, "on_each_pair's_order": {"agree": 50, "disagree": 1, "too_close_to_tell": 4}, "mean_difference": 0.141, "mean_absolute_difference_as_percent_of_the_mean_size": 26.2, "mean_absolute_difference_in_changes_between_members_as_percent_of_their_mean_size": 19.2}}}, {"quantity": "the threshold at 0 K of dissociative ionisation, in eV", "methods_and_checks": ["A threshold is the least energy that an electron has to bring for the parts at rest, with no barrier or resonance calculated, and a negative one means that the step gives out energy. Single points in PySCF, in a triple-zeta basis with diffuse functions (quadruple zeta for CCSD(T)), on ωB97X-D3(BJ) structures, with a shared spin–orbit shift and, unless the value is vertical, zero-point energy. A member may never have been made. Each ion has the lowest form that any start reached. Other isomers weren't searched for, and may lie lower. The check that follows covers only the members that are marked as within it. On 16 measured thresholds of dissociative ionisation (of halomethanes, three hydrides and three carbonyls), ωB97M-V is off by a mean of 0.25 eV (2.1%), which passes the limit of 3% that was set beforehand, as do its trends."], "members": [{"member": "e⁻ + FeCp → Fe⁺ + Cp + 2 e⁻ (X = Cp)", "note": "The methods disagree on the spin of Fe⁺: the quartet is lower in ωB97M-V, by up to 0.13 eV. The relaxed Fe⁺ is taken as the sextet in every method. The quartet of FeCp lies too close to its sextet to be sure of its spin.", "ωB97M-V": 10.41, "PBE0-D3(BJ)": 10.34, "r²SCAN-D4": 10.64, "B2GP-PLYP-D3(BJ)": 10.25, "CCSD(T)": 10.59}, {"member": "e⁻ + Fe(allyl) → Fe⁺ + allyl + 2 e⁻ (X = allyl, allyl)", "note": "The methods disagree on the spin of Fe(allyl): the quartet is lower in ωB97M-V, by up to 0.06 eV. The relaxed Fe(allyl) is taken as the sextet in every method. The methods disagree on the spin of Fe⁺: the quartet is lower in ωB97M-V, by up to 0.13 eV. The relaxed Fe⁺ is taken as the sextet in every method.", "ωB97M-V": 9.16, "PBE0-D3(BJ)": 9.1, "r²SCAN-D4": 9.44, "B2GP-PLYP-D3(BJ)": 8.91, "CCSD(T)": 9.2}, {"member": "e⁻ + FeH → Fe⁺ + H + 2 e⁻ (X = H)", "note": "The methods disagree on the spin of Fe⁺: the quartet is lower in ωB97M-V, by up to 0.13 eV. The relaxed Fe⁺ is taken as the sextet in every method. ωB97M-V is 0.48 eV from CCSD(T) for this value, so the main value is unsure. Its own record has more doubts.", "ωB97M-V": 10.13, "PBE0-D3(BJ)": 9.67, "r²SCAN-D4": 10.04, "B2GP-PLYP-D3(BJ)": 9.31, "CCSD(T)": 9.65}, {"member": "e⁻ + FeMe → Fe⁺ + CH3 + 2 e⁻ (X = Me)", "note": "The methods disagree on the spin of Fe⁺: the quartet is lower in ωB97M-V, by up to 0.13 eV. The relaxed Fe⁺ is taken as the sextet in every method. ωB97M-V is 0.40 eV from CCSD(T) for this value, so the main value is unsure. Its own record has more doubts.", "ωB97M-V": 9.97, "PBE0-D3(BJ)": 9.59, "r²SCAN-D4": 9.85, "B2GP-PLYP-D3(BJ)": 9.25, "CCSD(T)": 9.57}, {"member": "e⁻ + FeF → Fe⁺ + F + 2 e⁻ (X = F)", "note": "The methods disagree on the spin of Fe⁺: the quartet is lower in ωB97M-V, by up to 0.13 eV. The relaxed Fe⁺ is taken as the sextet in every method. The quartet of FeF lies too close to its sextet to be sure of its spin.", "ωB97M-V": 12.56, "PBE0-D3(BJ)": 12.42, "r²SCAN-D4": 12.8, "B2GP-PLYP-D3(BJ)": 12.39, "CCSD(T)": 12.58}, {"member": "e⁻ + FeCl → Fe⁺ + Cl + 2 e⁻ (X = Cl)", "note": "The methods disagree on the spin of FeCl: the quartet is lower in ωB97M-V, by up to 0.14 eV. The relaxed FeCl is taken as the sextet in every method. The methods disagree on the spin of Fe⁺: the quartet is lower in ωB97M-V, by up to 0.13 eV. The relaxed Fe⁺ is taken as the sextet in every method.", "ωB97M-V": 11.41, "PBE0-D3(BJ)": 11.35, "r²SCAN-D4": 11.63, "B2GP-PLYP-D3(BJ)": 11.19, "CCSD(T)": 11.32}, {"member": "e⁻ + FeBr → Fe⁺ + Br + 2 e⁻ (X = Br)", "note": "The methods disagree on the spin of FeBr: the quartet is lower in ωB97M-V, by up to 0.17 eV. The relaxed FeBr is taken as the sextet in every method. The methods disagree on the spin of Fe⁺: the quartet is lower in ωB97M-V, by up to 0.13 eV. The relaxed Fe⁺ is taken as the sextet in every method. Its own record has more doubts.", "ωB97M-V": 10.72, "PBE0-D3(BJ)": 10.76, "r²SCAN-D4": 11.05, "B2GP-PLYP-D3(BJ)": 10.6, "CCSD(T)": 10.7}, {"member": "e⁻ + FeI → Fe⁺ + I + 2 e⁻ (X = I)", "note": "The methods disagree on the spin of FeI: the quartet is lower in ωB97M-V, by up to 0.26 eV. The relaxed FeI is taken as the sextet in every method. The methods disagree on the spin of Fe⁺: the quartet is lower in ωB97M-V, by up to 0.13 eV. The relaxed Fe⁺ is taken as the sextet in every method. Its own record has more doubts.", "ωB97M-V": 10.01, "PBE0-D3(BJ)": 10.08, "r²SCAN-D4": 10.32, "B2GP-PLYP-D3(BJ)": 9.91, "CCSD(T)": 9.97}, {"member": "e⁻ + Fe(OH) → Fe⁺ + OH + 2 e⁻ (X = OH, hydroxo)", "note": "The methods disagree on the spin of Fe(OH): the quartet is lower in ωB97M-V, by up to 0.06 eV. The relaxed Fe(OH) is taken as the sextet in every method. The methods disagree on the spin of Fe⁺: the quartet is lower in ωB97M-V, by up to 0.13 eV. The relaxed Fe⁺ is taken as the sextet in every method.", "ωB97M-V": 11.3, "PBE0-D3(BJ)": 11.17, "r²SCAN-D4": 11.48, "B2GP-PLYP-D3(BJ)": 11.13, "CCSD(T)": 11.34}, {"member": "e⁻ + Fe(O2CH) → Fe⁺ + O2CH + 2 e⁻ (X = O2CH, formato)", "note": "The methods disagree on the spin of Fe⁺: the quartet is lower in ωB97M-V, by up to 0.13 eV. The relaxed Fe⁺ is taken as the sextet in every method. The quartet of Fe(O2CH) lies too close to its sextet to be sure of its spin.", "ωB97M-V": 11.67, "PBE0-D3(BJ)": 11.41, "r²SCAN-D4": 11.56, "B2GP-PLYP-D3(BJ)": 11.62, "CCSD(T)": 11.81}, {"member": "e⁻ + Fe(acac) → Fe⁺ + acac + 2 e⁻ (X = acac, acetylacetonato)", "note": "The methods disagree on the spin of Fe(acac): the quartet is lower in ωB97M-V, by up to 0.03 eV. The relaxed Fe(acac) is taken as the sextet in every method. The methods disagree on the spin of Fe⁺: the quartet is lower in ωB97M-V, by up to 0.13 eV. The relaxed Fe⁺ is taken as the sextet in every method.", "ωB97M-V": 11.29, "PBE0-D3(BJ)": 11.19, "r²SCAN-D4": 11.54, "B2GP-PLYP-D3(BJ)": 11.26, "CCSD(T)": 11.44}, {"member": "e⁻ + Fe(iPr-amd) → Fe⁺ + iPr-amd + 2 e⁻ (X = iPr-amd, N,N'-diisopropylacetamidinato)", "note": "The methods disagree on the spin of Fe⁺: the quartet is lower in ωB97M-V, by up to 0.13 eV. The relaxed Fe⁺ is taken as the sextet in every method. The quartet of Fe(iPr-amd) lies too close to its sextet to be sure of its spin.", "ωB97M-V": 10.7, "PBE0-D3(BJ)": 10.58, "r²SCAN-D4": 10.83, "B2GP-PLYP-D3(BJ)": 10.7}], "agreement": {"margin": 0.05, "all methods": {"on_each_member's_sign": {"agree": 12, "disagree": 0}, "on_each_pair's_order": {"agree": 58, "disagree": 4, "too_close_to_tell": 4}}, "PBE0-D3(BJ) against ωB97M-V": {"on_each_member's_sign": {"agree": 12, "disagree": 0}, "on_each_pair's_order": {"agree": 62, "disagree": 1, "too_close_to_tell": 3}, "mean_difference": -0.139, "mean_absolute_difference_as_percent_of_the_mean_size": 1.5, "mean_absolute_difference_in_changes_between_members_as_percent_of_their_mean_size": 16.3}, "r²SCAN-D4 against ωB97M-V": {"on_each_member's_sign": {"agree": 12, "disagree": 0}, "on_each_pair's_order": {"agree": 60, "disagree": 2, "too_close_to_tell": 4}, "mean_difference": 0.154, "mean_absolute_difference_as_percent_of_the_mean_size": 1.9, "mean_absolute_difference_in_changes_between_members_as_percent_of_their_mean_size": 17.1}, "B2GP-PLYP-D3(BJ) against ωB97M-V": {"on_each_member's_sign": {"agree": 12, "disagree": 0}, "on_each_pair's_order": {"agree": 61, "disagree": 2, "too_close_to_tell": 3}, "mean_difference": -0.234, "mean_absolute_difference_as_percent_of_the_mean_size": 2.2, "mean_absolute_difference_in_changes_between_members_as_percent_of_their_mean_size": 24.5}, "CCSD(T) against ωB97M-V": {"on_each_member's_sign": {"agree": 11, "disagree": 0}, "on_each_pair's_order": {"agree": 50, "disagree": 2, "too_close_to_tell": 3}, "mean_difference": -0.0418, "mean_absolute_difference_as_percent_of_the_mean_size": 1.3, "mean_absolute_difference_in_changes_between_members_as_percent_of_their_mean_size": 20.5}}}, {"quantity": "the threshold at 0 K of dissociative attachment, with the electron on what remains, in eV", "methods_and_checks": ["A threshold is the least energy that an electron has to bring for the parts at rest, with no barrier or resonance calculated, and a negative one means that the step gives out energy. Single points in PySCF, in a triple-zeta basis with diffuse functions (quadruple zeta for CCSD(T)), on ωB97X-D3(BJ) structures, with a shared spin–orbit shift and, unless the value is vertical, zero-point energy. A member may never have been made. Each ion has the lowest form that any start reached. Other isomers weren't searched for, and may lie lower. Thresholds of attachment aren't checked against measurements."], "members": [{"member": "e⁻ + FeCp → Fe⁻ + Cp (X = Cp)", "note": "ωB97M-V is 0.56 eV from CCSD(T) for this value, so the main value is unsure. The quartet of FeCp lies too close to its sextet to be sure of its spin.", "ωB97M-V": 2.23, "PBE0-D3(BJ)": 2.45, "r²SCAN-D4": 2.43, "B2GP-PLYP-D3(BJ)": 2.39, "CCSD(T)": 2.79}, {"member": "e⁻ + Fe(allyl) → Fe⁻ + allyl (X = allyl, allyl)", "note": "The methods disagree on the spin of Fe(allyl): the quartet is lower in ωB97M-V, by up to 0.06 eV. The relaxed Fe(allyl) is taken as the sextet in every method. ωB97M-V is 0.43 eV from CCSD(T) for this value, so the main value is unsure.", "ωB97M-V": 0.98, "PBE0-D3(BJ)": 1.21, "r²SCAN-D4": 1.23, "B2GP-PLYP-D3(BJ)": 1.05, "CCSD(T)": 1.4}, {"member": "e⁻ + FeH → Fe⁻ + H (X = H)", "note": "In the reference determinant of CCSD(T), FeH is a mixture of spins (⟨S²⟩ is 4.38, against 3.75 for a pure quartet), which makes CCSD(T) and B2GP-PLYP-D3(BJ) less sure.", "ωB97M-V": 1.95, "PBE0-D3(BJ)": 1.78, "r²SCAN-D4": 1.84, "B2GP-PLYP-D3(BJ)": 1.45, "CCSD(T)": 1.85}, {"member": "e⁻ + FeMe → Fe⁻ + CH3 (X = Me)", "note": "In the reference determinant of CCSD(T), FeMe is a mixture of spins (⟨S²⟩ is 4.38, against 3.75 for a pure quartet), which makes CCSD(T) and B2GP-PLYP-D3(BJ) less sure.", "ωB97M-V": 1.79, "PBE0-D3(BJ)": 1.7, "r²SCAN-D4": 1.64, "B2GP-PLYP-D3(BJ)": 1.39, "CCSD(T)": 1.77}, {"member": "e⁻ + FeF → Fe⁻ + F (X = F)", "note": "ωB97M-V is 0.40 eV from CCSD(T) for this value, so the main value is unsure. The quartet of FeF lies too close to its sextet to be sure of its spin.", "ωB97M-V": 4.38, "PBE0-D3(BJ)": 4.53, "r²SCAN-D4": 4.59, "B2GP-PLYP-D3(BJ)": 4.53, "CCSD(T)": 4.78}, {"member": "e⁻ + FeCl → Fe⁻ + Cl (X = Cl)", "note": "The methods disagree on the spin of FeCl: the quartet is lower in ωB97M-V, by up to 0.14 eV. The relaxed FeCl is taken as the sextet in every method.", "ωB97M-V": 3.23, "PBE0-D3(BJ)": 3.45, "r²SCAN-D4": 3.43, "B2GP-PLYP-D3(BJ)": 3.33, "CCSD(T)": 3.52}, {"member": "e⁻ + FeBr → Fe⁻ + Br (X = Br)", "note": "The methods disagree on the spin of FeBr: the quartet is lower in ωB97M-V, by up to 0.17 eV. The relaxed FeBr is taken as the sextet in every method. ωB97M-V is 0.36 eV from CCSD(T) for this value, so the main value is unsure. Its own record has more doubts.", "ωB97M-V": 2.55, "PBE0-D3(BJ)": 2.87, "r²SCAN-D4": 2.85, "B2GP-PLYP-D3(BJ)": 2.74, "CCSD(T)": 2.9}, {"member": "e⁻ + FeI → Fe⁻ + I (X = I)", "note": "The methods disagree on the spin of FeI: the quartet is lower in ωB97M-V, by up to 0.26 eV. The relaxed FeI is taken as the sextet in every method. The spin–orbit shift, which is only rough for a transition metal's ions, is 0.29 eV for this value.", "ωB97M-V": 1.83, "PBE0-D3(BJ)": 2.19, "r²SCAN-D4": 2.12, "B2GP-PLYP-D3(BJ)": 2.05, "CCSD(T)": 2.17}, {"member": "e⁻ + Fe(OH) → Fe⁻ + OH (X = OH, hydroxo)", "note": "The methods disagree on the spin of Fe(OH): the quartet is lower in ωB97M-V, by up to 0.06 eV. The relaxed Fe(OH) is taken as the sextet in every method. ωB97M-V is 0.42 eV from CCSD(T) for this value, so the main value is unsure.", "ωB97M-V": 3.12, "PBE0-D3(BJ)": 3.27, "r²SCAN-D4": 3.28, "B2GP-PLYP-D3(BJ)": 3.27, "CCSD(T)": 3.54}, {"member": "e⁻ + Fe(O2CH) → Fe⁻ + O2CH (X = O2CH, formato)", "note": "ωB97M-V is 0.52 eV from CCSD(T) for this value, so the main value is unsure. The quartet of Fe(O2CH) lies too close to its sextet to be sure of its spin.", "ωB97M-V": 3.49, "PBE0-D3(BJ)": 3.52, "r²SCAN-D4": 3.35, "B2GP-PLYP-D3(BJ)": 3.76, "CCSD(T)": 4.01}, {"member": "e⁻ + Fe(acac) → Fe⁻ + acac (X = acac, acetylacetonato)", "note": "The methods disagree on the spin of Fe(acac): the quartet is lower in ωB97M-V, by up to 0.03 eV. The relaxed Fe(acac) is taken as the sextet in every method. ωB97M-V is 0.54 eV from CCSD(T) for this value, so the main value is unsure.", "ωB97M-V": 3.11, "PBE0-D3(BJ)": 3.3, "r²SCAN-D4": 3.34, "B2GP-PLYP-D3(BJ)": 3.4, "CCSD(T)": 3.64}, {"member": "e⁻ + Fe(iPr-amd) → Fe⁻ + iPr-amd (X = iPr-amd, N,N'-diisopropylacetamidinato)", "note": "The quartet of Fe(iPr-amd) lies too close to its sextet to be sure of its spin.", "ωB97M-V": 2.52, "PBE0-D3(BJ)": 2.69, "r²SCAN-D4": 2.63, "B2GP-PLYP-D3(BJ)": 2.84}], "agreement": {"margin": 0.05, "all methods": {"on_each_member's_sign": {"agree": 12, "disagree": 0}, "on_each_pair's_order": {"agree": 58, "disagree": 4, "too_close_to_tell": 4}}, "PBE0-D3(BJ) against ωB97M-V": {"on_each_member's_sign": {"agree": 12, "disagree": 0}, "on_each_pair's_order": {"agree": 62, "disagree": 1, "too_close_to_tell": 3}, "mean_difference": 0.148, "mean_absolute_difference_as_percent_of_the_mean_size": 7.4, "mean_absolute_difference_in_changes_between_members_as_percent_of_their_mean_size": 16.2}, "r²SCAN-D4 against ωB97M-V": {"on_each_member's_sign": {"agree": 12, "disagree": 0}, "on_each_pair's_order": {"agree": 60, "disagree": 2, "too_close_to_tell": 4}, "mean_difference": 0.129, "mean_absolute_difference_as_percent_of_the_mean_size": 7.5, "mean_absolute_difference_in_changes_between_members_as_percent_of_their_mean_size": 17.0}, "B2GP-PLYP-D3(BJ) against ωB97M-V": {"on_each_member's_sign": {"agree": 12, "disagree": 0}, "on_each_pair's_order": {"agree": 61, "disagree": 2, "too_close_to_tell": 3}, "mean_difference": 0.085, "mean_absolute_difference_as_percent_of_the_mean_size": 9.0, "mean_absolute_difference_in_changes_between_members_as_percent_of_their_mean_size": 24.4}, "CCSD(T) against ωB97M-V": {"on_each_member's_sign": {"agree": 11, "disagree": 0}, "on_each_pair's_order": {"agree": 50, "disagree": 2, "too_close_to_tell": 3}, "mean_difference": 0.337, "mean_absolute_difference_as_percent_of_the_mean_size": 13.8, "mean_absolute_difference_in_changes_between_members_as_percent_of_their_mean_size": 20.6}}}]}